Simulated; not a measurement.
{"formula": "LaAlO3", "space_group": "R-3c", "property": "surface energy and band edges", "of": {"face": "(1 0 -1 1)", "termination": "half a plane of LaO, with O at 0.13 Å beneath it as cut"}, "method": {"name": "r²SCAN on a slab, with HSE06 for the band edges that are marked so", "program": "dft", "known_error": "In our tests on ten faces, ionisation energies were on average 0.4 eV off in HSE06 and 0.8 in r²SCAN, and up to 1.1 and 1.7 too low (MgO), and seven faces' affinities 0.3 and 0.4 eV off on average, and up to 0.9 and 1.2; the surface energy is untested."}, "notes": ["The band edges are the crystal's own, and leave out the face's states in the gap.", "The cut leaves half of one plane on each side, and a face that ends in a whole plane can have very different values.", "The cut breaks 32.1 La–O (2.53 to 2.84 Å) and 12.1 Al–O (1.90 Å) bonds per nm², for the two new faces together.", "The slab is bare and stoichiometric. A learned potential (PET-OMat) chose its cut and starting positions, from which r²SCAN relaxed it, with its middle held. A reconstruction may have been missed.", "The remaining notes are on the crystal's structure and ground state.", "The gap in r²SCAN is typically 20 to 30% too narrow, by our tests."], "caution": "Some of these results are doubtful; see the notes after them.", "structure": {"cell": {"a": 5.368, "c": 13.11}, "sites": [["La", "6a", 0, 0, 0.25], ["Al", "6b", 0, 0, 0], ["O", "18e", 0.4704, 0, 0.25]], "relaxed_in": "r²SCAN", "starting_structure": "a measured one from the Crystallography Open Database", "slab": {"atoms": 100, "thickness_A": 21.9, "surface_cell": {"a": 5.37, "b": 9.27, "gamma": 90.0}}}, "values": {"surface_energy_J_per_m2": 1.79, "ionisation_energy_eV": 6.14, "electron_affinity_eV": 1.76, "ionisation_energy_hse06_eV": 6.85, "electron_affinity_hse06_eV": 1.54, "gap_at_face_eV": 4.08, "filled_surface_states_above_valence_top_eV": 0.3, "tensile_surface_stress_averaged_over_directions_N_per_m": 0.4, "outer_atoms_move_out_from_slab_middle_A": {"La": 0.06, "O": -0.21}}, "ground_state": {"method": "r²SCAN", "program": "dft", "energy_above_hull_meV_per_atom": 0, "magnetic_order": "none"}, "notes_on_the_results": {"notes": ["Relaxing moves O atoms by up to 1.4 Å, so the values are of a face that has rearranged, and may no longer end as it was cut.", "The surface stress isn't converged with thickness: a thinner slab gives -0.1 N/m."]}, "run_times": {"this_property": ["The learned potential PET-OMat, first guess at the structure, which DFT may not use (10 atoms): 10 s on 4 vCPUs (AMD EPYC).", "The learned potential PET-OMat, screening and relaxations of candidate slabs, 3 runs (at most 128 atoms): from 73 s (1 face) to 6.0 min (13 faces) on 16 vCPUs, summing to 8.7 min.", "r²SCAN relaxation in a fixed cell, 6 runs (cell with vacuum): from 49 s (40 atoms, 9 k-points, 7 steps) to 11 min (100 atoms, 6 k-points, 9 steps) on 16 vCPUs (AMD EPYC), summing to 22 min.", "r²SCAN single point, 7 runs (cell with vacuum): from 13 s (40 atoms, 12 k-points) to 71 s (100 atoms, 12 k-points) on 16 vCPUs (AMD EPYC), summing to 3.6 min.", "r²SCAN single point, 5 runs: from 5 s (10 atoms, 108 k-points) to 21 s (40 atoms, 6 k-points, cell with vacuum) on 4 vCPUs (AMD EPYC), summing to 56 s.", "r²SCAN single point with band energies, 3 runs (12 k-points, cell with vacuum): from 67 s (60 atoms, bands at 29 k-points) to 4.1 min (100 atoms, bands at 18 k-points) on 16 vCPUs (AMD EPYC), summing to 6.7 min.", "r²SCAN single point with band energies (10 atoms, 4×4×4 k-mesh, bands at 1 k-point): 2 s on 4 vCPUs (AMD EPYC).", "HSE06 single point with band energies (10 atoms, 4×4×4 k-mesh, bands at 1 k-point): 16 s on 16 vCPUs (AMD EPYC).", "HSE06 single point, 3 runs (6 k-points, cell with vacuum): from 4.0 min (40 atoms) to 41 min (60 atoms) on 16 vCPUs (AMD EPYC), summing to 53 min.", "Together these used 25 vCPU-hours.", "These runs were for 3 cuts of its faces together."]}}